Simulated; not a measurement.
{"formula": "ZrPd6Te", "space_group": "P4/mmm", "property": "orbital make-up of the electronic states", "method": {"name": "r²SCAN, with Löwdin's projections of the states", "program": "our DFT code", "known_error": "In our tests on 61 crystals, our DFT code and VASP agreed within 0.05 eV on a centre and 1 point on a share nine times in ten, but another choice of orbitals often changes a share by 10 to 60% of itself, and typically moves a centre by 0.1 eV, or by 0.3 for an early metal's d and 0.7 for a metal's p."}, "notes": ["Our DFT code projects the states on free atoms' orbitals, made orthogonal by Löwdin's method, and our own script averages over energy, so counts and shares are approximate.", "A shell's centre is the mean energy of the middle 80% of its filled states, over all its element's atoms, and its marks are the means around their 10% and 90% points. Its count includes its share of the bonds, so a formally empty shell has one too.", "Energies are from the Fermi level, and states are counted down to −12 eV, or −17 for Zr 4d, Te 5s and Te 5p. A shell may have gaps between its marks, so its centre is a mean and needn't be a level. Weight in a distant band can pull a mark far out, and the centre too.", "Densities of states are of both spins, and are converged to about 5%, except beside narrow peaks and in dips. Those at the Fermi level are averaged over about 0.1 eV, so beside a steep edge they take in its tail.", "The rest of the states lies in shells that aren't named, such as most elements' outer s, or in no orbital, as between the atoms. Most metals' empty p shells aren't projected on, so their neighbours' counts and shares take in part of that weight.", "These states are calculated without spin–orbit coupling, which would split Te 5p."], "values": {"filled_shells": {"Zr 4d": {"electrons_per_atom": 2.7, "centre_eV": -3.24, "lower_mark_eV": -5.1, "upper_mark_eV": -0.9}, "Pd 4d": {"electrons_per_atom": 9.3, "centre_eV": -2.93, "lower_mark_eV": -4.8, "upper_mark_eV": -1.1}, "Te 5s": {"electrons_per_atom": 1.8, "centre_eV": -12.27, "lower_mark_eV": -13.2, "upper_mark_eV": -4.3}, "Te 5p": {"electrons_per_atom": 4.0, "centre_eV": -4.72, "lower_mark_eV": -6.6, "upper_mark_eV": -0.5}}, "states_at_the_fermi_level_per_eV_per_atom": 0.52, "mean_states_per_eV_per_atom_in_ranges_from_the_fermi_level": {"−1.5 to 0 eV": 0.81, "−0.3 to 0 eV": 0.57, "0 to 0.3 eV": 0.47, "0 to 1.5 eV": 0.33}, "shares_at_the_fermi_level_percent": {"Pd 4d": 48, "Te 5p": 26, "Zr 4d": 13, "Te 5s": 1, "the rest": 12}, "states_at_the_fermi_level_per_eV_per_atom_of_its_element": {"Zr 4d": 0.53, "Pd 4d": 0.34, "Te 5s": 0.027, "Te 5p": 1.09}}, "structure": {"cell": {"a": 4.018, "c": 8.151}, "sites": [["Zr", "1a", 0, 0, 0], ["Pd", "1c", 0.5, 0.5, 0], ["Pd", "1d", 0.5, 0.5, 0.5], ["Pd", "4i", 0, 0.5, 0.2386], ["Te", "1b", 0, 0, 0.5]], "relaxed_in": "r²SCAN", "starting_structure": "a calculated one from the Alexandria database"}, "ground_state": {"method": "r²SCAN", "program": "our DFT code", "energy_above_hull_meV_per_atom": 57, "magnetic_order": "none"}, "notes_on_the_results": {"notes": ["Within 1.5 eV of the Fermi level the density of states, per eV and atom and averaged over about 0.1 eV, is highest (1.30) at the lower end of that range. Within 1.5 eV of the Fermi level it is lowest (0.18) at +1.30 eV."]}, "run_times": {"this_property": ["Our DFT code, r²SCAN single point with density of states (8 atoms, 405 k-points, 2,048-point k-mesh for the density of states): 38 s on 4 vCPUs (AMD EPYC)."]}}